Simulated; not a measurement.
{"formula": "AgAlGe2O6", "space_group": "C2/c", "property": "band gap", "method": {"name": "HSE06, without phonons or spin–orbit coupling, but for the values that name the coupling", "program": "dft", "known_error": "In our tests on 80 compounds of Cu or Ag, HSE06 missed the measured gap by 0.35 eV on average, and was usually too narrow."}, "notes": ["Coordinates of k are in the reciprocal axes of the conventional cell."], "values": {"band_gap_eV": 3.24, "gap_type": "indirect", "valence_top_at": "zone-boundary point k = (0, 1, 0)", "conduction_bottom_at": "Γ", "least_direct_gap_eV": 3.48, "least_direct_gap_at": "Γ", "band_gap_with_spin_orbit_eV": 3.21}, "structure": {"cell": {"a": 9.997, "b": 10.932, "c": 5.432, "beta": 112.04}, "sites": [["Ag", "4e", 0, 0.0978, 0.25], ["Al", "4e", 0, 0.7855, 0.25], ["Ge", "8f", 0.1907, 0.417, 0.1875], ["O", "8f", 0.0928, 0.2894, 0.045], ["O", "8f", 0.1233, 0.1125, 0.6932], ["O", "8f", 0.1537, 0.4577, 0.4688]], "relaxed_in": "r²SCAN", "starting_structure": "a calculated one from the Alexandria database"}, "ground_state": {"method": "r²SCAN", "program": "dft", "energy_above_hull_meV_per_atom": 75, "band_gap_eV": 1.97, "magnetic_order": "none"}, "notes_on_the_results": {"notes": ["The gap with spin–orbit coupling is HSE06's, less the 0.03 eV that the coupling takes from the gap in r²SCAN on this structure."]}, "run_times": {"this_property": ["HSE06 single point with band energies (20 atoms, 36 k-points, bands at 4 k-points): 32 s on 16 vCPUs (AMD EPYC).", "r²SCAN+SOC single point with band energies (20 atoms, 36 k-points, with a search for the band edges over many further k-points): 24 s on 16 vCPUs (AMD EPYC).", "Together these used 15 vCPU-minutes.", "Of these, the runs added for a study of the band edges with spin–orbit coupling (methods run: r²SCAN+SOC) used 6.4 vCPU-minutes.", "A calculation may also rest on runs that weren't added for it."]}}